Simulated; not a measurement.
{"formula": "Ca2Ag15In2", "space_group": "R-3m", "property": "electric field gradients and quadrupole couplings", "method": {"name": "r²SCAN", "program": "dft", "known_error": "In our tests on 74 crystals, 83 quadrupole couplings of various elements lay typically 10% from the measured ones, and within 25% four times in five, though small ones can be far off."}, "notes": ["The gradients are for atoms at rest. Vzz is the tensor's principal value of largest size. A coupling is the size of eQVzz/h, for the isotope's tabulated quadrupole moment Q (Stone, IAEA, INDC(NDS)-0833, 2021). A site's number counts its element's sites in the structure's order.", "Spin–orbit coupling is left out, which can move the gradients at and beside In. In our tests it moved some heavy elements' by next to nothing, and Bi's in Bi₂Se₃ by over half."], "caution": "Some of these results are doubtful; see the notes after them.", "values": {"sites": {"Ca": {"Vzz_1e21_V_per_m2": 0.63, "asymmetry": 0.0, "isotope": "43Ca", "quadrupole_coupling_size_MHz": 0.621, "highest_NQR_line_MHz": 0.133}, "Ag1": {"Vzz_1e21_V_per_m2": -5.58, "asymmetry": 0.45}, "Ag2": {"Vzz_1e21_V_per_m2": -6.65, "asymmetry": 0.25}, "Ag3": {"Vzz_1e21_V_per_m2": -7.34, "asymmetry": 0.44}, "In": {"Vzz_1e21_V_per_m2": -6.88, "asymmetry": 0.0, "Vzz_axis": "along c (towards a neighbouring In)", "isotope": "115In", "quadrupole_coupling_size_MHz": 128, "highest_NQR_line_MHz": 21.4}}}, "structure": {"cell": {"a": 9.656, "c": 14.138}, "sites": [["Ca", "6c", 0, 0, 0.3486], ["Ag", "9d", 0.5, 0, 0.5], ["Ag", "18f", 0.3098, 0, 0], ["Ag", "18h", 0.1641, 0.8359, 0.4874], ["In", "6c", 0, 0, 0.1032]], "relaxed_in": "r²SCAN", "starting_structure": "a calculated one from the Alexandria database"}, "ground_state": {"method": "r²SCAN", "program": "dft", "energy_above_hull_meV_per_atom": 34, "magnetic_order": "none"}, "notes_on_the_results": {"notes": ["By Löwdin's projections, In's p orbital along the axis of Vzz holds 0.90 electrons, and the two across it 0.84 each on average. These counts move charge from anions to cations, so they compare only between sites with like neighbours, and to about 0.03 electron. In our tests an imbalance of under 0.2 electron followed the gradient poorly.", "At Ca, Ag1, Ag2 and Ag3, a coarser mesh of k-points may change the gradient by up to a quarter, or by 0.04 × 10²¹ V/m² where it is small."]}, "run_times": {"this_property": ["r²SCAN single point with electric field gradients, 2 runs (19 atoms): 15 s (256 k-points) and 22 s (9×9×9 k-mesh) on 16 vCPUs.", "r²SCAN single point (19 atoms, 256 k-points): 22 s on 16 vCPUs (Intel Xeon).", "Together these used 16 vCPU-minutes."]}}